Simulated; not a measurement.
{"material": "amorphous Hf₈₃Lu₁₇ oxynitride with 50% N", "nominal_atomic_percent": {"Hf": 32.78, "Lu": 6.71, "N": 30.25, "O": 30.25}, "how_its_cells_were_made": "The learned potential PET-MAD-S 1.6 cooled 6 melts of about 102 atoms (starting temperature 4300 to 4500 K) at 96 to 290 K/ps, with its pressure corrected to DFT's, to 45% of their starting temperature, and then to 300 K in a few ps. VASP, in r²SCAN+rVV10 without spin, then relaxed each glass's atoms and volume at 0 K. Springs kept the hot anions from pairing. So fast a quench leaves more disorder than a real glass has, and the composition may really crystallise or unmix.", "cells": 6, "density": {"method": "The volume that VASP's r²SCAN+rVV10 gave after the learned potential's quench.", "known_error": "It was 4% from the measured density (root mean square) in 45 oxide glasses and dense films.", "g_per_cm3": 10.2}, "thermal_conductivity": {"method": "Calculated by the harmonic theory of Allen and Feldman, in r²SCAN+rVV10 without spin, by our plane-wave PAW DFT code. That relaxed each cell's atoms again at its volume, to 0.003 eV/Å, and found its force constants by perturbation theory, at 500 eV and Γ. They were interpolated to 4×4×4 wavevectors, with the long-ranged forces of the Born charges. A mode's diffusivity sums its couplings to the others by the heat flux, and we gave that sum's delta function a Gaussian's standard deviation of 1 to 1.1 meV, which is four spacings of the lower half of the modes. The modes have Bose–Einstein statistics, and the structure is frozen at every temperature. Anharmonicity, the long free paths of sound waves, any electrons' heat and a film's interfaces are left out.", "known_error": "It usually reads low, and it failed its check on films. For about 55 bulk oxide glasses at room temperature, it gave a median 0.8 of the measured value, and 0.65 to 1.1 for eight in ten. About a quarter of those were measured as diffusivities, which we multiplied by our own heat capacities. For 19 oxide and nitride films the median was 0.8 too, but that range was 0.5 to 1.6, and it predicted the changes between one laboratory's films no better than assuming none. In–Zn and In–Ga–Zn oxides read 0.45 to 0.75, and no oxide of Hf or Zr could be checked. Other temperatures are nearly unchecked, and the cold values can be much lower still, as Si₃N₄'s was at 100 K.", "numerical_tests": "In tests on three to fourteen oxide cells each, other k-points, a higher cutoff or HSE06 moved the value at 300 K by under 2%. Twice the atoms moved Al₂O₃'s by 2%, and SiO₂'s by −1 ± 8%. VASP's force constants, with our own sum, agreed within 3% in two cells.", "cautions": ["Some of these results are doubtful; see the notes after them."], "at_300_k_w_per_m_k": 0.81, "its_standard_error_over_the_cells": 0.01, "by_cell_at_300_k_w_per_m_k": {"1": 0.821, "2": 0.832, "3": 0.843, "4": 0.809, "5": 0.787, "6": 0.771}, "thermal_diffusivity_at_300_k_mm2_per_s": 0.332, "by_temperature_w_per_m_k": {"100 K": 0.423, "150 K": 0.563, "200 K": 0.671, "250 K": 0.752, "300 K": 0.81, "400 K": 0.884, "500 K": 0.926, "600 K": 0.95}, "notes_on_the_results": {"cautions": ["In cell 1, the Bragg reflections are near or over our limit for a glass, so there may be some crystalline order.", "In cells 3 and 6, some interpolated modes away from Γ are imaginary, and are left out."]}}, "minimum_thermal_conductivity": {"method": "Cahill and Pohl's formula, for comparison, with the speeds of sound from Voigt's averages of VASP's r²SCAN+rVV10 elastic constants. For those a learned potential proposed how the ions follow a strain.", "known_error": "For about 75 oxides and nitrides, the value at 300 K was a median 1.0 times the measured one, and 0.7 to 1.6 for eight in ten. Such cells' Young's moduli average about a fifth under the measured ones, so the speeds are probably a tenth low.", "longitudinal_and_transverse_speeds_km_per_s": [4.73, 2.48], "at_300_k_w_per_m_k": 0.88, "at_high_temperature_w_per_m_k": 0.98}, "thermodynamics": {"method": "Our harmonic sums over the same r²SCAN+rVV10 modes of our DFT code, at constant volume.", "known_error": "They weren't checked against measurements. They leave out anharmonicity, expansion, the glass transition and the configurational entropy.", "heat_capacity_j_per_g_k": {"100 K": 0.109, "150 K": 0.155, "200 K": 0.192, "250 K": 0.22, "300 K": 0.24, "400 K": 0.266, "500 K": 0.281, "600 K": 0.29}, "vibrational_entropy_at_300_k_j_per_k_and_mole_of_atoms": 21.6, "zero_point_energy_mev_per_atom": 65.7}, "vibrations": {"method": "Our sums over the same harmonic r²SCAN+rVV10 modes and Allen–Feldman diffusivities of our DFT code, with the cells pooled. A participation ratio is 1 where all atoms share a mode's energy equally.", "known_error": "They weren't checked against measurements. In four cells of various glasses, VASP's wavenumbers agreed within about 5 cm⁻¹ (root mean square). So small a cell describes the lowest band poorly, and overstates a localised mode's participation ratio.", "columns": ["per cent of the modes", "their mean diffusivity in mm²/s", "per cent of the conductivity at 300 K", "their mean participation ratio at Γ", "per cent of the infrared intensity at Γ, by the Born charges of every cell"], "by_wavenumber_per_cm": {"0 to 50": [2.2, 0.762, 6.6, 0.19, 0.2], "50 to 100": [10.0, 0.442, 17.2, 0.25, 0.9], "100 to 150": [12.7, 0.38, 18.5, 0.27, 1.6], "150 to 200": [9.8, 0.335, 12.2, 0.3, 2.5], "200 to 250": [7.0, 0.197, 5.0, 0.28, 5.9], "250 to 300": [5.0, 0.204, 3.4, 0.22, 10.3], "300 to 350": [4.9, 0.285, 4.5, 0.25, 15.5], "350 to 400": [6.2, 0.311, 5.8, 0.27, 15.1], "400 to 450": [6.5, 0.331, 6.0, 0.28, 11.8], "450 to 500": [7.1, 0.32, 5.9, 0.29, 11.6], "500 to 550": [6.7, 0.289, 4.6, 0.28, 8.4], "550 to 600": [5.9, 0.289, 3.7, 0.28, 6.1], "600 to 650": [4.4, 0.272, 2.4, 0.25, 3.9], "650 to 700": [3.7, 0.296, 1.9, 0.24, 2.0], "700 to 750": [3.5, 0.263, 1.5, 0.21, 1.8], "750 to 800": [2.8, 0.169, 0.7, 0.13, 1.3], "800 to 850": [1.5, 0.081, 0.2, 0.06, 0.8], "850 to 900": [0.2, 0.017, 0.0, 0.03, 0.2]}}, "dielectric_response": {"method": "Perturbation theory in r²SCAN+rVV10 by our DFT code, on a shifted 2×2×2 mesh, with the ions' part from the harmonic modes at Γ. One soft mode can dominate that part in a cell, so these are medians over every cell.", "known_error": "These weren't themselves checked against measurements. In 356 oxide cells both constants were a median 2% above those of a method in VASP, whose static constant erred by about 25% against measured oxides. That one was 1.6 to 1.8 times too high for five of nine films with much La or Zr, and only 0.4 to 0.6 of the four highest measured constants, those of Nb₂O₅, SrTa₂O₆, LaLuO₃ and a bismuth borate.", "electronic_dielectric_constant": 5.99, "static_dielectric_constant": 28.0, "mean_born_charges_e": {"Hf": 4.83, "Lu": 3.78, "N": -3.32, "O": -2.74}}, "notes_on_the_results": {"remarks": ["2 of the 6 melts showed Bragg peaks at first, and ended amorphous only when cooled again, faster."]}, "run_times": ["r²SCAN+rVV10 relaxation, perturbation theory with a field and Allen–Feldman sums in our DFT code, 6 runs (99 to 104 atoms): 983 to 1,188 s each on 16 vCPUs (AMD EPYC)."]}